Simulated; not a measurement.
{"formula": "TeSe3O", "space_group": "P1", "property": "infrared spectrum", "method": {"name": "r²SCAN+rVV10, from the harmonic vibrations at Γ and the Born charges, with the response to a field in r²SCAN", "program": "dft", "known_error": "In our tests of r²SCAN on 200 measured infrared and Raman lines of 41 crystals, half of the frequencies were within 1.6% and nine in ten within 7%, soft ones worst, but no intensity was compared with a measurement."}, "notes": ["By symmetry, the optical modes are 27A, seen in both Raman and infrared spectra.", "Only a few kinds of bond are examined in naming a mode's motion, so it may also stretch others.", "The lines are at their harmonic, transverse frequencies. Stability away from Γ wasn't calculated. Intensities are areas, averaged over directions and for a mole of the formula as it's written. A relative one has the largest as 100. Only the main shares of the kinetic energy are given.", "The values leave out spin–orbit coupling.", "The remaining notes are on the crystal's structure and ground state.", "The gap in r²SCAN+rVV10 is typically 20 to 30% too narrow, by our tests.", "With spin–orbit coupling a gap in r²SCAN+rVV10 is usually too narrow, so it needn't be nearer the real one than the gap without."], "values": {"infrared_active_lines": 27, "strongest_line_cm-1": 566, "its_intensity_km_per_mol": 702, "total_intensity_km_per_mol": 2603, "highest_polar_longitudinal_frequency_cm-1": 660, "lines": [{"frequency_cm-1": 39, "symmetry": "A", "relative_intensity": 0, "raman_active": true, "kinetic_energy": "Se 67%, Te 30%"}, {"frequency_cm-1": 49, "symmetry": "A", "relative_intensity": 8, "raman_active": true, "kinetic_energy": "Se 59%, Te 38%"}, {"frequency_cm-1": 57, "symmetry": "A", "relative_intensity": 4, "raman_active": true, "kinetic_energy": "Se 66%, Te 30%"}, {"frequency_cm-1": 65, "symmetry": "A", "relative_intensity": 3, "raman_active": true, "kinetic_energy": "Se 88%"}, {"frequency_cm-1": 67, "symmetry": "A", "relative_intensity": 0, "raman_active": true, "kinetic_energy": "Se 76%, Te 21%"}, {"frequency_cm-1": 81, "symmetry": "A", "relative_intensity": 2, "raman_active": true, "kinetic_energy": "Se 78%, Te 18%"}, {"frequency_cm-1": 89, "symmetry": "A", "relative_intensity": 8, "raman_active": true, "kinetic_energy": "Se 79%, Te 18%"}, {"frequency_cm-1": 93, "symmetry": "A", "relative_intensity": 1, "raman_active": true, "kinetic_energy": "Se 49%, Te 45%"}, {"frequency_cm-1": 98, "symmetry": "A", "relative_intensity": 5, "raman_active": true, "kinetic_energy": "Se 90%"}, {"frequency_cm-1": 109, "symmetry": "A", "relative_intensity": 4, "raman_active": true, "kinetic_energy": "Se 78%, Te 19%"}, {"frequency_cm-1": 128, "symmetry": "A", "relative_intensity": 2, "raman_active": true, "kinetic_energy": "Se 84%"}, {"frequency_cm-1": 136, "symmetry": "A", "relative_intensity": 7, "raman_active": true, "kinetic_energy": "Se 79%, Te 19%"}, {"frequency_cm-1": 148, "symmetry": "A", "relative_intensity": 0, "raman_active": true, "kinetic_energy": "Se 91%"}, {"frequency_cm-1": 154, "symmetry": "A", "relative_intensity": 11, "raman_active": true, "kinetic_energy": "Se 70%, Te 23%"}, {"frequency_cm-1": 167, "symmetry": "A", "relative_intensity": 11, "raman_active": true, "kinetic_energy": "Se 55%, Te 39%"}, {"frequency_cm-1": 179, "symmetry": "A", "relative_intensity": 10, "raman_active": true, "kinetic_energy": "Te 51%, Se 42%"}, {"frequency_cm-1": 196, "symmetry": "A", "relative_intensity": 27, "raman_active": true, "kinetic_energy": "O 39%, Te 31%, Se 30%"}, {"frequency_cm-1": 223, "symmetry": "A", "relative_intensity": 1, "raman_active": true, "kinetic_energy": "Se 92%", "motion": "stretches Se–Se"}, {"frequency_cm-1": 228, "symmetry": "A", "relative_intensity": 11, "raman_active": true, "kinetic_energy": "O 46%, Se 32%, Te 22%"}, {"frequency_cm-1": 237, "symmetry": "A", "relative_intensity": 2, "raman_active": true, "kinetic_energy": "Se 80%, O 16%", "motion": "stretches Se–Se"}, {"frequency_cm-1": 243, "symmetry": "A", "relative_intensity": 14, "raman_active": true, "kinetic_energy": "Se 53%, O 41%", "motion": "stretches Se–Se"}, {"frequency_cm-1": 257, "symmetry": "A", "relative_intensity": 6, "raman_active": true, "kinetic_energy": "Se 53%, O 43%", "motion": "stretches Se–Se"}, {"frequency_cm-1": 269, "symmetry": "A", "relative_intensity": 0, "raman_active": true, "kinetic_energy": "Se 99%", "motion": "stretches Se–Se"}, {"frequency_cm-1": 286, "symmetry": "A", "relative_intensity": 21, "raman_active": true, "kinetic_energy": "O 66%, Se 22%", "motion": "bends Te₂O₂ groups"}, {"frequency_cm-1": 481, "symmetry": "A", "relative_intensity": 56, "raman_active": true, "kinetic_energy": "O 87%", "motion": "stretches Te–O"}, {"frequency_cm-1": 566, "symmetry": "A", "relative_intensity": 100, "raman_active": true, "kinetic_energy": "O 94%", "motion": "stretches Te–O"}, {"frequency_cm-1": 641, "symmetry": "A", "relative_intensity": 53, "raman_active": true, "kinetic_energy": "O 94%", "motion": "stretches Te–O"}]}, "structure": {"cell": {"a": 4.292, "b": 6.213, "c": 9.954, "alpha": 101.27, "beta": 98.02, "gamma": 95.71}, "sites": [["Te", "1a", 0, 0, 0], ["Te", "1a", 0.3267, 0.5529, 0.8576], ["Se", "1a", 0.1193, 0.5622, 0.3597], ["Se", "1a", 0.2708, 0.9002, 0.7171], ["Se", "1a", 0.2645, 0.2219, 0.4055], ["Se", "1a", 0.4219, 0.3339, 0.0748], ["Se", "1a", 0.8498, 0.7148, 0.5411], ["Se", "1a", 0.8767, 0.9728, 0.251], ["O", "1a", 0.3326, 0.8015, 0.0154], ["O", "1a", 0.7718, 0.6078, 0.887]], "relaxed_in": "r²SCAN+rVV10", "starting_structure": "a calculated one from the Alexandria database"}, "ground_state": {"method": "r²SCAN+rVV10", "program": "dft", "energy_above_hull_meV_per_atom": 111, "magnetic_order": "none"}, "notes_on_the_results": {"notes": ["The Born charges, as means over directions and each element's atoms, are 4.63 for Te, −0.63 for Se and −2.74 for O. A line's dipole needn't follow from the mean Born charges, since their principal values run from 2.15 to 7.44 for Te, from −3.13 to 2.17 for Se and from −5.11 to −1.19 for O."]}, "run_times": {"this_property": ["r²SCAN+rVV10 finite-difference Γ-point phonons with their ground state (10 atoms, 80 k-points): 3.4 min on 16 vCPUs (AMD EPYC).", "r²SCAN DFPT permittivity and Born charges with their ground state (10 atoms, 80 k-points, further k-points of its own for the field's response): 6 s on one H100 GPU.", "Together these used 54 vCPU-minutes and 6 s of an H100."]}}